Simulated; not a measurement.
{"formula": "Nb3VMn4", "space_group": "P4/mmm", "property": "magnetic ground state among collinear orders", "method": {"name": "r²SCAN", "program": "dft", "known_error": "On metals of V to Ni other than oxides and halides in our tests, it told rightly whether a magnet has a net moment or is an antiferromagnet in 82 of 96, made strong magnets' net moments 14% too large on average, and gave moments to 13 of 22 that have no magnetic order. Its competing phases and elements may have used any of our builds. Put on one zero, their energies agreed within 0.13 meV per atom in nine of ten, but about one magnetic run in fifty ended in another state."}, "notes": ["The moments are spins alone, and a site's is that within a sphere whose radius is about 0.4 of its atom's shortest bond.", "A label such as Nb1 counts that element's sites, in the structure's order.", "The polarisation is averaged over about 0.1 eV.", "Moments that are too large can reverse the polarisation's sign, as they do in iron.", "In our tests r²SCAN made most magnetic metals' net moments too large, a few by over half. A weak moment can be several times too large, and even a large one may not be real."], "caution": "Some of these results are doubtful; see the notes after them.", "values": {"magnetic_order": "ferrimagnetic", "kind_of_order_is_decided_in_this_method": true, "net_moment_μB_per_formula_unit": 2.17, "magnetisation_T": 0.22, "site_moments_μB": {"Nb1": -0.03, "Nb2": -0.4, "V": -2.09, "Mn1": 0.1, "Mn2": 2.92}, "spin_polarisation_at_fermi_level_percent": 36, "list_of_orders": [{"order": "the ground state's order (spins opposed in all of the Mn2–V pairs at 2.60 Å, none of the Mn2–Mn2 pairs at 2.93 Å and none at 9.57 Å)", "energy_meV_per_magnetic_atom": 0}, {"order": "spins opposed in all of the Mn2–V pairs at 2.60 Å, none of the Mn2–Mn2 pairs at 2.93 Å and all at 9.57 Å", "energy_meV_per_magnetic_atom": 7.2}, {"order": "no moments", "energy_meV_per_magnetic_atom": 253}]}, "structure": {"cell": {"a": 3.034, "c": 12.528}, "sites": [["Nb", "1a", 0, 0, 0], ["Nb", "2g", 0, 0, 0.2442], ["V", "1b", 0, 0, 0.5], ["Mn", "2h", 0.5, 0.5, 0.1227], ["Mn", "2h", 0.5, 0.5, 0.3829]], "relaxed_in": "r²SCAN", "starting_structure": "a calculated one from the Alexandria database"}, "ground_state": {"method": "r²SCAN", "program": "dft", "energy_above_hull_meV_per_atom": 76}, "notes_on_the_results": {"notes": ["By their coarse meshes of k-points, the list's energies can be several meV off.", "Spins are opposed in all of the Mn2–V pairs at 2.60 Å and in none of the Mn2–Mn2 pairs at 2.93 Å.", "This is the lowest state found from 20 collinear starts. The list's distances and energies, per magnetic atom, are from rougher runs with fewer k-points, on the structure relaxed from parallel spins. Some spins of a parallel start turned over by themselves, so there is no relaxed parallel state to compare with. The list leaves out further states, from +288 up. The atoms that count as magnetic here are all of the V and half of the Mn."]}}